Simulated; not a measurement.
{"formula": "Y2HfN3", "space_group": "Immm", "property": "phonon-limited electrical resistivity", "method": {"name": "Harmonic phonons and their coupling to the electrons by linear response in r²SCAN, without spin–orbit coupling, and then the Boltzmann equation, whose result our own script scales to the converged plasma energy", "program": "dft", "known_error": "In our tests it gave 0.35 to 1.6 times the measured resistivities of 37 compounds, and typically 0.85 times."}, "notes": ["The mesh of phonons stands for a supercell 12 Å wide. The electrons' smearing of 0.4 eV, with which the phonons were calculated, can hide a weak charge-density wave. For the sums over the Fermi surface, the phonons and their coupling were interpolated onto a much denser mesh.", "The resistivity that is given without an axis is the inverse of the conductivity's mean over directions, the mean free path is a mean too, and the plasma energy a root mean square.", "In our tests on 20 superconductors, λ in r²SCAN was typically 1.5 times the value inferred from experiment."], "caution": "Some of these results are doubtful; see the notes after them.", "values": {"resistivity_300K_microohm_cm": 16, "resistivity_by_axis_300K_microohm_cm": {"a": 16, "b": 16, "c": 16}, "resistivity_rise_300K_percent_per_K": 0.46, "resistivity_77K_microohm_cm": 1.2, "resistivity_of_8nm_wire_along_best_of_three_axes_300K_microohm_cm": 29, "current_weighted_mean_free_path_300K_nm": 10, "drude_lifetime_300K_fs": 11, "electronic_thermal_conductivity_by_wiedemann_franz_300K_W_per_m_K": 46, "plasma_energy_eV": 5.3, "plasma_energy_by_axis_eV": {"a": 5.3, "b": 5.5, "c": 5.1}, "root_mean_square_fermi_speed_1e6_m_per_s": 0.91, "states_of_both_spins_at_fermi_level_per_eV_per_atom": 0.17, "electron_phonon_coupling_lambda": 0.4, "transport_electron_phonon_coupling": 0.47, "phonon_energy_below_which_half_of_the_transport_coupling_lies_meV": 44, "phonon_energy_below_which_half_of_the_resistivity_at_77K_lies_meV": 15}, "structure": {"cell": {"a": 3.338, "b": 4.76, "c": 10.132}, "sites": [["Y", "4i", 0, 0, 0.3331], ["Hf", "2a", 0, 0, 0], ["N", "2d", 0.5, 0, 0.5], ["N", "4j", 0.5, 0, 0.152]], "relaxed_in": "r²SCAN", "starting_structure": "a calculated one, made by putting other elements into a structure from the Materials Project or the Crystallography Open Database and relaxing it with the learned potential PET-OMat"}, "ground_state": {"method": "r²SCAN", "program": "dft", "energy_above_hull_meV_per_atom": 22, "magnetic_order": "none"}, "notes_on_the_results": {"notes": ["In μΩ cm, the resistivity is 1207 times the transport coupling, λ_tr, over the square of the plasma energy in eV, times 0.81 for how fully 300 K excites the phonons, and times 0.97 for the rest: the current favours the states that scatter least, and the bands change within kT of the Fermi level. The rise with temperature and the value at 77 K are by Ziman's formula, which at 77 K lay 10 to 80% above the full Boltzmann equation in our tests.", "The wire is a square one along b, the best of three directions at right angles, whose walls scatter every electron diffusely. Wires in other directions may differ: in our two tests on cubic metals, they gave up to 7% more in NiAl, and about twice as much in ReO₃.", "The mean free path isn't scaled to the converged plasma energy, and its convergence with the mesh for the Fermi surface wasn't checked. With an eighth of the points on the mesh for the Fermi surface, the resistivity comes out 1% lower, and the wire's differs by 1%. The full mesh's density of states is within 3% of the converged one. The phonons' own mesh wasn't refined. At q = (0, 0.5, 0.5) and q = (0.5, 0, 0.5) in the reciprocal axes of the cell that is given, where a distortion would double the primitive cell, the phonons are merely interpolated, so an instability there could be missed.", "The remaining notes are on the crystal's structure and ground state.", "Another structure of this formula, one from OQMD in space group P-3m1, lies 13 meV per atom below the crystal."]}, "run_times": {"this_property": ["r²SCAN single point, 2 runs (6 atoms): 4 s (128 k-points) and 16 s (1,125 k-points) on 4 vCPUs (Intel Xeon).", "r²SCAN relaxation (6 atoms, 480 k-points, 4 steps): 15 s on 4 vCPUs (Intel Xeon).", "r²SCAN DFPT electron–phonon coupling with its ground state, Boltzmann resistivity and Eliashberg equations (6 atoms, 432 k-points, 16-point q-mesh, 8,192-point fine k- and q-mesh): 40 min on 60 vCPUs (Intel Xeon).", "Together these used 40 vCPU-hours."]}}